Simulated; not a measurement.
{"series": "on hydroxylated bixbyite Y₂O₃(111), with 3.1 bridging OH per nm²: HY replaces a surface OH with Y, releasing H₂O", "what_changes": "the molecule HY", "about": "These values are gathered from the members' own records, and the series may have further members that aren't given here. A pair of members is compared in the methods that have both. The methods disagree on it if two put it in opposite orders, each by more than any stated margin, and it's otherwise too close to tell if one is within that margin. Signs are counted likewise. A percentage is null where the mean size is within the margin. Agreement between methods doesn't show that they're right.", "quantities": [{"quantity": "the barrier from the lowest earlier minimum on the surface to the saddle, in eV"}, {"quantity": "the largest rise on the whole way from the reactants to the products, any desorption included, in eV"}, {"quantity": "the saddle's energy from the gas, in eV"}, {"quantity": "the adsorption energy, in eV", "methods_and_checks": ["Plane-wave PAW DFT on slabs in VASP 6.6.1, with no zero-point terms. A learned potential proposed the structures, r²SCAN+rVV10 converged them, and any other method is a single point on those. This sort of step hasn't been checked against measurements. Where 17 of our saddles' energies from the gas were set against experiments, mostly for small molecules on silicon and metals, r²SCAN+rVV10 was off by 0.38 eV on average (70% of their mean size), and too low in 16. On the same structures the error was 0.30 eV (55%) in rev-vdW-DF2, 0.28 eV (51%) in RPBE. These checks, and any counts of repeated searches, are from calculations in our DFT code, another code. On our DFT code's structures for 81 cases, VASP's barriers and energies differed from that code's by a mean 0.016 eV in r²SCAN+rVV10 (1.4% of their mean size), by 0.009 eV or less in HSE06-D3(BJ) and RPBE (under 1%), and by 0.031 eV in rev-vdW-DF2 (3%). In the 38 quickest of 64 cases that were repeated whole, r²SCAN+rVV10's values differed by a median 0.013 eV (1%). But three of those searches ended with another path or site, and had values up to fourfold, or 1.5 eV, apart. RPBE has no dispersion term, so can put a state that dispersion binds, as it does a large adsorbed molecule, far too high. The methods' agreement is therefore also counted without it."], "members": [{"member": "H₂O₂", "note": "Its own record lists a doubt.", "r²SCAN+rVV10": -1.52, "HSE06-D3(BJ)": -1.49, "rev-vdW-DF2": -1.4, "RPBE": -0.84}, {"member": "MeOH", "note": "Its own record lists a doubt.", "r²SCAN+rVV10": -1.15, "HSE06-D3(BJ)": -1.19, "rev-vdW-DF2": -1.06, "RPBE": -0.54}, {"member": "N₂H₄", "note": "Its own record lists a doubt.", "r²SCAN+rVV10": -1.29, "HSE06-D3(BJ)": -1.29, "rev-vdW-DF2": -1.19, "RPBE": -0.54}], "agreement": {"margin": 0.03, "all methods but RPBE": {"on_each_member's_sign": {"agree": 3, "disagree": 0}, "on_each_pair's_order": {"agree": 3, "disagree": 0}}, "all methods": {"on_each_member's_sign": {"agree": 3, "disagree": 0}, "on_each_pair's_order": {"agree": 2, "disagree": 0, "too_close_to_tell": 1}}, "HSE06-D3(BJ) against r²SCAN+rVV10": {"on_each_member's_sign": {"agree": 3, "disagree": 0}, "on_each_pair's_order": {"agree": 3, "disagree": 0}, "mean_difference": -0.00333, "mean_absolute_difference_as_percent_of_the_mean_size": 1.8, "mean_absolute_difference_in_changes_between_members_as_percent_of_their_mean_size": 18.9}, "rev-vdW-DF2 against r²SCAN+rVV10": {"on_each_member's_sign": {"agree": 3, "disagree": 0}, "on_each_pair's_order": {"agree": 3, "disagree": 0}, "mean_difference": 0.103, "mean_absolute_difference_as_percent_of_the_mean_size": 7.8, "mean_absolute_difference_in_changes_between_members_as_percent_of_their_mean_size": 8.1}, "RPBE against r²SCAN+rVV10": {"on_each_member's_sign": {"agree": 3, "disagree": 0}, "on_each_pair's_order": {"agree": 2, "disagree": 0, "too_close_to_tell": 1}, "mean_difference": 0.68, "mean_absolute_difference_as_percent_of_the_mean_size": 51.5, "mean_absolute_difference_in_changes_between_members_as_percent_of_their_mean_size": 37.8}}}, {"quantity": "the reaction energy, in eV"}]}